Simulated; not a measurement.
{"formula": "LiPdGaF6", "space_group": "P-31c", "property": "orbital make-up of the electronic states", "method": {"name": "r²SCAN, with Löwdin's projections of the states", "program": "our DFT code", "known_error": "In our tests on 61 crystals, our DFT code and VASP agreed within 0.05 eV on a centre and 1 point on a share nine times in ten, but another choice of orbitals often changes a share by 10 to 60% of itself, and typically moves a centre by 0.1 eV, or by 0.3 for an early metal's d and 0.7 for a metal's p."}, "notes": ["Our DFT code projects the states on free atoms' orbitals, made orthogonal by Löwdin's method, and our own script averages over energy, so counts and shares are approximate.", "A shell's centre is the mean energy of the middle 80% of its filled states, over all its element's atoms, and its marks are the means around their 10% and 90% points. Its count includes its share of the bonds, so a formally empty shell has one too.", "What a shell has below the lowest energy that is counted, as in the 2s bands of N, O and F, is left out, so its count can be short.", "Energies are from the valence-band top, and states are counted down to −12 eV, or −17 for Ga 4s. A shell may have gaps between its marks, so its centre is a mean and needn't be a level. Weight in a distant band can pull a mark far out, and the centre too.", "The shares of the highest filled and the lowest empty state are means over any states that are degenerate with them. Those within 0.3 eV can differ, since a flatter band nearby can outweigh that state.", "The rest of the states lies in shells that aren't named, such as most elements' outer s, or in no orbital, as between the atoms. Most metals' empty p shells aren't projected on, so their neighbours' counts and shares take in part of that weight.", "The remaining notes are on the crystal's structure and ground state.", "r²SCAN can choose the wrong magnetic order, or give one to a crystal that really has none."], "caution": "The crystal's structure or ground state is in some doubt; see the notes after the results.", "values": {"filled_shells": {"Pd 4d": {"electrons_per_atom": 8.3, "centre_eV": -1.16, "lower_mark_eV": -4.4, "upper_mark_eV": -0.1}, "Ga 4s": {"electrons_per_atom": 0.4, "centre_eV": -6.72, "lower_mark_eV": -6.8, "upper_mark_eV": -5.3}, "Ga 4p": {"electrons_per_atom": 0.5, "centre_eV": -4.76, "lower_mark_eV": -5.5, "upper_mark_eV": -2.9}, "F 2p": {"electrons_per_atom": 5.6, "centre_eV": -3.34, "lower_mark_eV": -5.3, "upper_mark_eV": -1.9}}, "shares_within_0.3_eV_of_the_valence_band_top_percent": {"Pd 4d": 71, "F 2p": 27, "the rest": 2}, "shares_within_0.3_eV_of_the_conduction_band_bottom_percent": {"Pd 4d": 78, "F 2p": 18, "the rest": 4}, "shares_of_the_highest_filled_state_percent": {"Pd 4d": 60, "F 2p": 36, "the rest": 3}, "shares_of_the_lowest_empty_state_percent": {"Pd 4d": 78, "F 2p": 17, "Ga 4s": 1, "the rest": 4}}, "structure": {"cell": {"a": 5.056, "c": 9.228}, "sites": [["Li", "2c", "1/3", "2/3", 0.25], ["Pd", "2b", 0, 0, 0], ["Ga", "2d", "2/3", "1/3", 0.25], ["F", "12i", 0.0149, 0.3622, 0.6364]], "relaxed_in": "r²SCAN", "starting_structure": "a calculated one from the Materials Project"}, "ground_state": {"method": "r²SCAN", "program": "our DFT code", "energy_above_hull_meV_per_atom": 0, "magnetic_order": "antiferromagnetic"}, "notes_on_the_results": {"notes": ["The remaining notes are on the crystal's structure and ground state.", "Without a U, the gap in r²SCAN of a compound with moments on an open d shell can be several times too narrow."]}, "run_times": {"this_property": ["Our DFT code, r²SCAN single point with density of states (18 atoms, 108 k-points, 1,014-point k-mesh for the density of states, spin-polarised): 32 s on 16 vCPUs (AMD EPYC)."]}}